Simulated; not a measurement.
{"guest": "S", "face": "Pd(111)", "about": "S on the face and between the atoms under it. That bears on whether it gathers at the face of a growing film of Pd, or is buried in it.", "coverage": "1 S atom in the cell, or 1.7 on each nm²", "method": "Plane-wave PAW DFT in VASP 6.6.1, with its usual datasets at 450 eV. rev-vdW-DF2 made the structures, from the proposals of the learned potential PET-MAD. RPBE, BEEF-vdW and r²SCAN+rVV10 are single points on those, with all lengths scaled to each one's own lattice. The face is an ideal one, in a small cell with no other defect, and energies are electronic unless they say otherwise. The slab is Pd54, 11.3 Å thick with its lowest 18 atoms held, in a cell of 0.60 nm² by 24.8 Å. Its k-mesh is 3×3 for structures and 4×4 shifted for energies, which are extrapolated from a Gaussian smearing of 0.2 eV, and have a dipole correction. The slab's runs have no spin, and each state was tested for a magnet from one start in rev-vdW-DF2. Against rev-vdW-DF2's, lengths are +1.8% in RPBE, +1.8% in BEEF-vdW, -0.3% in r²SCAN+rVV10. A depth is measured from the surface that a ball of radius 4 Å traces as it rolls over the film's nuclei. An atom is on the face where that is negative, shallow down to 2.15 Å, and deep from there to 4.3 Å.", "search": "PET-MAD relaxed 52 starts of the atom, on the face and under it, and found 7 minima that leave the other atoms on their sites. DFT relaxed the lowest few of each zone. A zone's state is the lowest that ended there. Any structure in which whole planes of the film had slid was set aside, even if lower, since these values are for the unfaulted film. PET-MAD then tried 14 bands between near minima, and 48 pushes of the atom. A top is the highest saddle that DFT converged on the lowest route that was found between two states, and was followed down on both sides. A route may begin at any site on the face whose depth is less than −0.8 Å, since moves along the face are taken to be easier. A lower state or route may exist, and a hop this near the face needn't have the bulk's barrier. Last, as a test, each buried state with a film atom over 0.6 Å off its clean site was shaken at random, by about 0.08 Å an atom, and relaxed again. One such shake can miss an unstable state.", "known_errors": ["Our check against measurements, mostly quoted ones, had only lone atoms in pure metals, with no halogen and only two on a lattice site. It added the interstitials' zero-point energies. For the deepest H's energy against the enthalpy of solution in the bulk, in 14 cases (H), rev-vdW-DF2 was off by a mean 0.11 eV (24% of their mean size), and by 21% in the changes between them, which met our mark. The first figure is 42% in RPBE, 52% in BEEF-vdW and 23% in r²SCAN+rVV10. For the face's state against the deepest, beside the enthalpy of segregation, in 15 cases (C, S, Si and H), rev-vdW-DF2 was off by a mean 0.29 eV (23% of their mean size), and by 56% in the changes between them, which missed our mark. The first figure is 25% in RPBE, 25% in BEEF-vdW and 30% in r²SCAN+rVV10. Those on a lattice site were off by 0.70 eV (50%) and 0.75 eV (79%), against measurements that we had marked beforehand as weak.", "For the barriers against measured ones, most of which are of diffusion in the bulk and were set beside the inner hop's, in 15 cases (C, H, N and O), rev-vdW-DF2 was off by a mean 0.24 eV (18% of their mean size), and by 34% in the changes between them, which missed our mark. The first figure is 17% in RPBE, 19% in BEEF-vdW and 19% in r²SCAN+rVV10.", "In random samples, the differences between a case's states and tops moved by a mean 0.01 eV (1% of their mean size) and at most 0.10 eV, in 174 cases, with two more k-points each way in rev-vdW-DF2. Lone atoms' formation energies then moved by a mean 0.01 eV (1% of their mean size) and at most 0.14 eV, in 171 cases. The Bader charges' grid wasn't tested.", "Our DFT code, a second code with its own datasets, differed on the energies between states and tops by a mean 0.02 eV (1% of their mean size) and at most 0.14 eV, in 122 cases, and in r²SCAN+rVV10 by a mean 0.02 eV (1% of their mean size) and at most 0.15 eV, in 122 cases. It didn't repeat the formation energies.", "On lattice sites, a larger slab moved those differences in rev-vdW-DF2 by a mean 0.11 eV (13% of their mean size) and at most 0.53 eV, in 18 cases, and the formation energies by a mean 0.09 eV (5% of their mean size) and at most 0.59 eV, in 20 cases.", "Between the atoms, a larger slab moved those differences in rev-vdW-DF2 by a mean 0.08 eV (4% of their mean size) and at most 0.37 eV, in 9 cases, and the formation energies by a mean 0.05 eV (4% of their mean size) and at most 0.20 eV, in 9 cases.", "With three times the starts, on the same potential, 1 of 119 states and 1 of 15 tops were new or over 0.05 eV lower."], "states": {"on the face": {"formation_energy_eV": {"from": "H2S less H2, in the gas", "rev-vdW-DF2": -1.92, "RPBE": -1.36, "BEEF-vdW": -1.58, "r²SCAN+rVV10": -2.01, "range": "0.65 eV, 38% of their mean size", "signs": "agree"}, "in_rev-vdW-DF2": {"depth_Å": -1.86, "height_over_the_clean_face's_outermost_atoms_Å": 1.55, "nearest_neighbours_Å": {"Pd": [2.24, 2.24, 2.24]}, "bader_charge_e": -0.11, "largest_move_of_a_film_atom_Å": 0.08, "strain_energy_of_the_film_without_its_guests_on_the_structures_mesh_eV": 0.08, "wavenumbers_cm-1": "240 242 326", "it_and_its_neighbours_Å": "S 0.00 0.00 1.55; Pd 1.44 0.83 0.04; Pd 0.00 -1.66 0.04; Pd -1.44 0.83 0.04"}}, "shallow": {"formation_energy_eV": {"from": "H2S less H2, in the gas", "rev-vdW-DF2": -0.64, "RPBE": -0.22, "BEEF-vdW": -0.55, "r²SCAN+rVV10": -0.73, "range": "0.51 eV, 95% of their mean size", "signs": "agree"}, "energy_over_that_on_the_face_eV": {"rev-vdW-DF2": 1.28, "RPBE": 1.14, "BEEF-vdW": 1.03, "r²SCAN+rVV10": 1.28, "range": "0.25 eV, 21% of their mean size", "signs": "agree"}, "in_rev-vdW-DF2": {"depth_Å": 0.58, "height_over_the_clean_face's_outermost_atoms_Å": -0.37, "nearest_neighbours_Å": {"Pd": [2.16, 2.24, 2.24, 2.33, 2.33]}, "bader_charge_e": -0.06, "largest_move_of_a_film_atom_Å": 1.39, "strain_energy_of_the_film_without_its_guests_on_the_structures_mesh_eV": 1.77, "wavenumbers_cm-1": "246 284 383", "it_and_its_neighbours_Å": "S 0.00 0.00 -0.37; Pd -1.20 0.69 1.28; Pd 2.15 0.40 0.11; Pd 0.73 -2.07 0.11; Pd 0.66 1.23 -2.23; Pd -0.74 -1.18 -2.23"}}, "deep": {"formation_energy_eV": {"from": "H2S less H2, in the gas", "rev-vdW-DF2": 0.35, "RPBE": 0.5, "BEEF-vdW": 0.17, "r²SCAN+rVV10": 0.18, "range": "0.33 eV, 110% of their mean size", "signs": "agree"}, "energy_over_that_on_the_face_eV": {"rev-vdW-DF2": 2.27, "RPBE": 1.86, "BEEF-vdW": 1.75, "r²SCAN+rVV10": 2.18, "range": "0.52 eV, 26% of their mean size", "signs": "agree"}, "in_rev-vdW-DF2": {"depth_Å": 3.37, "height_over_the_clean_face's_outermost_atoms_Å": -3.22, "nearest_neighbours_Å": {"Pd": [2.16, 2.16, 2.16, 2.17, 2.18, 2.18]}, "bader_charge_e": 0.07, "largest_move_of_a_film_atom_Å": 0.39, "strain_energy_of_the_film_without_its_guests_on_the_structures_mesh_eV": 1.49, "wavenumbers_cm-1": "385 386 436", "it_and_its_neighbours_Å": "S 0.00 0.00 -3.22; Pd 1.49 0.86 -1.90; Pd -1.49 0.86 -1.90; Pd 0.00 -1.72 -1.91; Pd 0.00 1.70 -4.57; Pd 1.47 -0.86 -4.57; Pd -1.48 -0.86 -4.56"}}}, "barriers": {"rates": "By transition-state theory for one atom, at kT/h over the highest in free energy of the top and the two states, with no tunnelling or count of equivalent paths. Only that atom vibrates, harmonically and as in rev-vdW-DF2, with modes under 50 cm⁻¹ raised to that. At a top it has the two modes across its own motion.", "°C": [200, 300, 400], "from the face to the shallow state": {"route": "PET-MAD's route has 1 saddle.", "inward": {"barrier_eV": {"rev-vdW-DF2": 1.7, "RPBE": 1.47, "BEEF-vdW": 1.42, "r²SCAN+rVV10": 1.71, "range": "0.29 eV, 18% of their mean size"}, "rev-vdW-DF2_zero_point_change_to_the_top_eV": -0.01, "rev-vdW-DF2_prefactor_at_300_°C_per_s": "4.6e+12", "log10_rate_constant_per_s": {"rev-vdW-DF2": [-5.3, -2.2, 0.0], "RPBE": [-2.9, -0.2, 1.7], "BEEF-vdW": [-2.4, 0.2, 2.1], "r²SCAN+rVV10": [-5.5, -2.3, -0.1], "range": [3.1, 2.5, 2.2]}}, "outward": {"barrier_eV": {"rev-vdW-DF2": 0.41, "RPBE": 0.33, "BEEF-vdW": 0.39, "r²SCAN+rVV10": 0.43, "range": "0.10 eV, 26% of their mean size"}, "rev-vdW-DF2_zero_point_change_to_the_top_eV": -0.02, "rev-vdW-DF2_prefactor_at_300_°C_per_s": "5.8e+12", "log10_rate_constant_per_s": {"rev-vdW-DF2": [8.5, 9.3, 9.8], "RPBE": [9.4, 10.0, 10.4], "BEEF-vdW": [8.7, 9.4, 10.0], "r²SCAN+rVV10": [8.3, 9.1, 9.6], "range": [1.1, 0.9, 0.8]}}, "top_in_rev-vdW-DF2": {"depth_Å": -0.43, "height_over_the_clean_face's_outermost_atoms_Å": 0.6, "nearest_neighbours_Å": {"Pd": [2.17, 2.19, 2.3, 2.38]}, "bader_charge_e": -0.15, "largest_move_of_a_film_atom_Å": 1.93, "strain_energy_of_the_film_without_its_guests_on_the_structures_mesh_eV": 2.39, "wavenumbers_cm-1": "240 427", "it_and_its_neighbours_Å": "S 0.00 0.00 0.60; Pd -0.33 1.87 1.65; Pd 1.14 -1.80 0.07; Pd -1.71 -1.45 0.08; Pd 2.17 0.83 0.07"}, "minima_on_its_two_sides_in_rev-vdW-DF2": {"outer": {"is": "on the face", "depth_Å": -1.85, "eV_against_the_top_on_the_structures_mesh": -1.63}, "inner": {"is": "shallow", "depth_Å": 0.57, "eV_against_the_top_on_the_structures_mesh": -0.37}}}, "from the shallow state to the deep state": {"route": "PET-MAD's route has 3 saddles, of which DFT tried the highest 2.", "inward": {"barrier_eV": {"rev-vdW-DF2": 1.64, "RPBE": 1.35, "BEEF-vdW": 1.38, "r²SCAN+rVV10": 1.68, "range": "0.33 eV, 22% of their mean size"}, "rev-vdW-DF2_zero_point_change_to_the_top_eV": -0.02, "rev-vdW-DF2_prefactor_at_300_°C_per_s": "5.5e+12", "log10_rate_constant_per_s": {"rev-vdW-DF2": [-4.6, -1.5, 0.6], "RPBE": [-1.5, 1.0, 2.8], "BEEF-vdW": [-1.8, 0.7, 2.5], "r²SCAN+rVV10": [-5.0, -1.9, 0.3], "range": [3.5, 2.9, 2.5]}}, "outward": {"barrier_eV": {"rev-vdW-DF2": 0.65, "RPBE": 0.63, "BEEF-vdW": 0.66, "r²SCAN+rVV10": 0.78, "range": "0.15 eV, 22% of their mean size"}, "rev-vdW-DF2_zero_point_change_to_the_top_eV": -0.03, "rev-vdW-DF2_prefactor_at_300_°C_per_s": "9.6e+12", "log10_rate_constant_per_s": {"rev-vdW-DF2": [6.4, 7.6, 8.4], "RPBE": [6.6, 7.8, 8.6], "BEEF-vdW": [6.2, 7.5, 8.3], "r²SCAN+rVV10": [5.0, 6.5, 7.5], "range": [1.6, 1.3, 1.1]}}, "top_in_rev-vdW-DF2": {"depth_Å": 1.22, "height_over_the_clean_face's_outermost_atoms_Å": -1.1, "nearest_neighbours_Å": {"Pd": [2.24, 2.24, 2.27, 2.27, 2.29, 2.55]}, "bader_charge_e": -0.02, "largest_move_of_a_film_atom_Å": 2.17, "strain_energy_of_the_film_without_its_guests_on_the_structures_mesh_eV": 3.22, "wavenumbers_cm-1": "299 366", "it_and_its_neighbours_Å": "S 0.00 0.00 -1.10; Pd 0.83 1.23 0.57; Pd -0.74 -1.44 0.44; Pd -0.53 1.87 -2.27; Pd 1.87 -1.11 -0.44; Pd -1.92 -0.56 -2.22; Pd -1.99 1.06 0.08"}, "minima_on_its_two_sides_in_rev-vdW-DF2": {"outer": {"is": "shallow", "depth_Å": 0.85, "eV_against_the_top_on_the_structures_mesh": -1.61}, "inner": {"is": "with one of the film's atoms moved by over 1.5 Å", "depth_Å": 1.54, "eV_against_the_top_on_the_structures_mesh": -0.18}}}}, "notes_on_the_results": {"doubts": ["The shallow state has one of the film's atoms 1.4 Å off its site, so its energy includes that rearrangement."]}, "run_times": ["rev-vdW-DF2 single points on a crystal at several volumes in VASP (1 atoms): 374 s on 16 vCPUs (AMD EPYC).", "RPBE single points on a crystal at several volumes in VASP (1 atoms): 25 s on 16 vCPUs (AMD EPYC).", "BEEF-vdW single points on a crystal at several volumes in VASP (1 atoms): 225 s on 16 vCPUs (Intel Xeon).", "r²SCAN+rVV10 single points on a crystal at several volumes in VASP (1 atoms): 84 s on 16 vCPUs (AMD EPYC).", "a search with the learned potential PET-MAD, 6 runs (54 to 55 atoms): 3 to 1,164 s each on 16 vCPUs (AMD EPYC, Intel Xeon).", "rev-vdW-DF2 relaxation of a slab in VASP, with the learned potential PET-MAD choosing the steps, 9 runs (54 to 55 atoms): 374 to 1,322 s each on 16 vCPUs (AMD EPYC).", "rev-vdW-DF2 single point on a slab in VASP, with Bader's charges by critic2, 8 runs (54 to 55 atoms): 643 to 953 s each on 16 vCPUs (AMD EPYC, Intel Xeon).", "RPBE, BEEF-vdW and r²SCAN+rVV10 single points on a slab in VASP, 6 runs (54 to 55 atoms): 1,892 to 5,172 s each on 16 vCPUs (AMD EPYC, Intel Xeon).", "rev-vdW-DF2 test for spin in VASP (54 atoms): 1,573 s on 16 vCPUs (AMD EPYC).", "rev-vdW-DF2 test for spin, force constants of a guest, and single point without it in VASP, 5 runs (55 atoms): 2,477 to 3,896 s each on 16 vCPUs (AMD EPYC, Intel Xeon).", "rev-vdW-DF2 search for a saddle in VASP, with the learned potential PET-MAD choosing the steps, 3 runs (55 atoms): 1,500 to 2,099 s each on 16 vCPUs (Intel Xeon).", "rev-vdW-DF2 relaxations from a saddle's two sides in VASP, with the learned potential PET-MAD choosing the steps, 2 runs (55 atoms): 4,464 to 4,487 s each on 16 vCPUs (Intel Xeon).", "rev-vdW-DF2 band between two minima in VASP, with the learned potential PET-MAD choosing the steps (55 atoms): 6,974 s on 32 vCPUs (AMD EPYC).", "rev-vdW-DF2 relaxation of a molecule, and its single points in four functionals, in VASP, 2 runs (2 to 3 atoms): 132 to 206 s each on 16 vCPUs (AMD EPYC)."]}